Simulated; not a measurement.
{"material": "amorphous Fe₆₅Hf₂₀Co₉Si₆", "nominal_atomic_percent": {"Co": 9.0, "Fe": 65.0, "Hf": 20.0, "Si": 6.0}, "how_its_cells_were_made": "The learned potential PET-OMat-S 1.0 cooled 4 melts of about 100 atoms (starting temperature 2100 to 2500 K) at 24 to 28 K/ps, with its pressure corrected to DFT's, to 45% of their starting temperature, and then to 300 K in a few ps. VASP, in r²SCAN at one k-point, with collinear spin from a ferromagnetic start, then relaxed each glass's atoms and volume at 0 K. So fast a quench leaves more disorder than a real glass has, and the composition may really crystallise or unmix.", "cell": "Number 4 of 4. One cell's values scatter about the glass's.", "atoms_in_the_cell": {"Co": 10, "Fe": 66, "Hf": 20, "Si": 6}, "structure": {"method": "A learned potential's quench, relaxed in r²SCAN by VASP.", "cubic_cell_side_angstrom": 11.165, "positions_angstrom": {"Co": [[7.06, 10.97, 5.31], [7.41, 2.58, 5.46], [5.31, 10.61, 10.01], [10.55, 9.71, 2.07], [10.08, 1.43, 9.22], [3.46, 10.45, 2.0], [0.03, 3.57, 1.68], [8.33, 6.81, 10.96], [10.19, 10.55, 8.13], [2.66, 6.85, 3.74]], "Fe": [[9.25, 1.24, 4.72], [0.89, 0.96, 10.35], [4.24, 5.21, 3.34], [5.35, 0.2, 3.14], [5.74, 10.52, 7.49], [9.57, 1.39, 2.25], [2.37, 2.46, 9.32], [1.0, 9.53, 6.62], [4.5, 2.3, 10.53], [2.06, 4.39, 7.79], [5.23, 1.53, 6.12], [0.47, 9.16, 9.33], [4.22, 6.27, 1.12], [3.09, 10.76, 6.43], [1.45, 0.17, 8.24], [2.62, 1.99, 6.91], [7.76, 3.05, 1.33], [3.23, 4.71, 10.25], [8.97, 4.62, 0.02], [9.31, 3.7, 8.7], [0.34, 0.9, 6.02], [1.23, 3.41, 5.61], [4.4, 6.75, 9.94], [2.25, 2.98, 0.54], [9.99, 3.16, 5.85], [6.14, 1.5, 8.93], [10.73, 5.84, 1.02], [8.06, 7.16, 6.86], [0.29, 2.59, 7.79], [9.11, 8.6, 9.28], [2.5, 3.42, 3.02], [7.91, 9.56, 7.24], [7.97, 2.29, 10.08], [7.07, 3.47, 7.9], [9.39, 6.46, 4.87], [3.96, 6.39, 7.69], [7.69, 10.71, 9.39], [6.21, 5.8, 7.51], [2.27, 5.64, 5.74], [5.72, 8.24, 6.32], [5.76, 9.61, 1.46], [4.85, 10.14, 5.04], [0.59, 7.6, 2.28], [3.93, 0.78, 8.49], [3.62, 3.69, 5.36], [4.17, 8.82, 11.12], [4.45, 3.93, 1.17], [3.2, 8.18, 5.9], [10.37, 8.17, 0.26], [7.77, 9.21, 0.27], [8.37, 5.87, 8.77], [1.42, 9.68, 0.51], [10.26, 8.61, 4.14], [5.89, 4.25, 5.69], [10.21, 8.16, 7.06], [10.96, 11.13, 3.86], [2.03, 5.3, 1.52], [9.67, 10.25, 5.75], [2.97, 8.2, 1.87], [3.2, 0.22, 10.88], [6.93, 6.12, 4.49], [0.72, 7.41, 5.33], [10.5, 6.61, 9.55], [7.4, 1.41, 3.34], [6.56, 5.26, 1.99], [7.9, 8.5, 4.95]], "Hf": [[8.36, 1.14, 7.29], [8.13, 10.23, 2.93], [5.32, 7.94, 3.38], [8.63, 7.17, 2.37], [0.39, 5.27, 3.74], [6.49, 0.82, 0.7], [4.5, 3.59, 8.02], [0.47, 4.27, 10.1], [1.52, 7.12, 7.89], [9.85, 10.81, 11.04], [1.87, 9.5, 3.89], [6.43, 8.09, 9.09], [5.53, 2.98, 3.4], [10.71, 5.31, 6.97], [2.87, 1.2, 4.36], [1.13, 0.89, 1.77], [1.8, 7.17, 10.85], [8.74, 3.96, 3.52], [3.4, 9.25, 8.63], [6.31, 4.74, 10.38]], "Si": [[6.23, 7.34, 0.64], [3.86, 1.6, 1.74], [0.09, 2.45, 3.81], [9.99, 2.39, 0.16], [8.16, 4.79, 6.23], [4.62, 6.25, 5.45]]}}, "density": {"method": "The volume that VASP's r²SCAN gave after the learned potential's quench.", "known_error": "Against 31 measured amorphous metals it was 3% high on average, and its root-mean-square error in a change was 9%.", "g_per_cm3": 9.56}}